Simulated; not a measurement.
{"formula": "AgS2", "space_group": "Cc", "property": "band gap under pressure", "method": {"name": "r²SCAN, from cells of slightly less and more volume with the shape and atoms relaxed, at 0 K", "program": "dft", "known_error": "In our tests of r²SCAN on nine mostly stiff crystals without moments, the gap's dE/d ln V was on average 1.0 eV from the measured one and its dE/dP 7 meV per GPa, though a soft crystal's error per GPa can be many times that."}, "notes": ["The remaining notes are on the crystal's structure and ground state.", "r²SCAN puts Cu's and Ag's filled d levels too high, so such a compound's gap is typically 0.6 to 1.1 eV too narrow, and can close."], "caution": "Some of these results are doubtful; see the notes after them.", "values": {"gap_slope_with_pressure_meV_per_GPa": null, "gap_slope_with_log_volume_eV": null, "least_direct_gap_slope_with_log_volume_eV": null, "hydrostatic_bulk_modulus_GPa": 31.5}, "structure": {"cell": {"a": 6.387, "b": 11.119, "c": 7.864, "beta": 111.32}, "sites": [["Ag", "4a", 0, 0.0403, 0], ["Ag", "4a", 0.0348, 0.3029, 0.548], ["S", "4a", 0.0312, 0.3655, 0.0825], ["S", "4a", 0.3825, 0.3811, 0.1823], ["S", "4a", 0.4258, 0.0135, 0.1821], ["S", "4a", 0.4682, 0.2767, 0.7259]], "relaxed_in": "r²SCAN", "starting_structure": "a calculated one from the Open Quantum Materials Database"}, "ground_state": {"method": "r²SCAN", "program": "dft", "energy_above_hull_meV_per_atom": 75, "band_gap_eV": 1.82, "magnetic_order": "none"}, "notes_on_the_results": {"notes": ["With 2% less and more volume (steps of 0.02 in ln V), and the shape and atoms relaxed, the pressure changes by +0.66 and −0.61 GPa, which is a bulk modulus of 31.5 GPa. Each 1% of volume changes a by 0.25%, b by 0.11% and c by 0.50%, and the angles too.", "The r²SCAN gap changes by −10 meV when squeezed and by −2 meV when stretched. Those make no single slope. The squeezed side alone gives a dE/d ln V of 0.48 eV and the stretched side −0.12, and neither counts as a result.", "The least direct gap changes by −44 meV when squeezed and by +28 meV when stretched. Those make no single slope. The squeezed side alone gives a dE/d ln V of 2.21 eV and the stretched side 1.38, and neither counts as a result.", "The remaining notes are on the crystal's structure and ground state.", "The crystal lies 75 meV per atom above another structure of this formula, one built by analogy in space group Pa-3."]}, "run_times": {"this_property": ["r²SCAN relaxation in a fixed cell, 7 runs (12 atoms, 180 k-points): from 21 s (2 steps) to 51 s (6 steps) on 16 vCPUs (Intel Xeon), summing to 4.5 min.", "r²SCAN single point with band energies, 3 runs (12 atoms, 40 k-points): from 28 s (bands at 41 k-points) to 29 s (bands at 42 k-points) on 4 vCPUs (Intel Xeon), summing to 86 s.", "Together these used 78 vCPU-minutes."]}}